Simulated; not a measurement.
{"formula": "C6H2N3Cl3", "space_group": "P2_1", "property": "Bader charges", "method": {"name": "r²SCAN+rVV10, with Bader's analysis of the density", "program": "our DFT code", "known_error": "In our tests on over 100 crystals, our DFT code's and VASP's mean charges of an element differed by 0.01 e in the median, and by about 0.3 e at most, in perchlorates, where our DFT code's match a calculation with all the electrons."}, "notes": ["Sites are numbered by element in the order of the structure's list, and are given only where an element's atoms differ by 0.05 e or more.", "A Bader charge is not an oxidation state: in a salt it's usually smaller, and in an alloy it also counts how the atoms share the space.", "Our own script averages the atoms' charges, and gives any maximum of the density on a bond between two like atoms of a non-metal or metalloid to those atoms.", "The remaining notes are on the crystal's structure and ground state.", "In a crystal of molecules, the gap in r²SCAN+rVV10 was typically 35 to 45% narrower than by G₀W₀ in our tests."], "values": {"mean_charges_e": {"C": 0.15, "H": 0.12, "N": -0.17, "Cl": -0.21}, "charges_of_unlike_sites_e": {"C1": 0.07, "C2": 0.07, "C3": 0.08, "C4": 0.08, "C5": 0.49, "C6": 0.1, "N1": -0.47, "N2": 0.12, "N3": -0.16}, "mean_basin_volumes_Å3": {"C": 9.3, "H": 5.8, "N": 14.0, "Cl": 28.2}}, "structure": {"cell": {"a": 3.717, "b": 12.933, "c": 8.258, "beta": 101.71}, "sites": [["C", "2a", 0.0352, 0, 0.4237], ["C", "2a", 0.0567, 0.0266, 0.2635], ["C", "2a", 0.1541, 0.0708, 0.5494], ["C", "2a", 0.1966, 0.1212, 0.2269], ["C", "2a", 0.2997, 0.1674, 0.5192], ["C", "2a", 0.3143, 0.1904, 0.3544], ["H", "2a", 0.0803, 0.4267, 0.5492], ["H", "2a", 0.2122, 0.1418, 0.1018], ["N", "2a", 0.4142, 0.2457, 0.6351], ["N", "2a", 0.3727, 0.7293, 0.0781], ["N", "2a", 0.519, 0.2279, 0.7836], ["Cl", "2a", 0.1088, 0.4414, 0.8958], ["Cl", "2a", 0.1008, 0.0382, 0.7463], ["Cl", "2a", 0.4777, 0.3091, 0.3081]], "relaxed_in": "r²SCAN+rVV10", "starting_structure": "a measured one from the Crystallography Open Database"}, "ground_state": {"method": "r²SCAN+rVV10", "program": "our DFT code", "energy_above_hull_meV_per_atom": 337, "magnetic_order": "none"}, "run_times": {"this_property": ["Our DFT code, r²SCAN+rVV10 single point with Bader charges (28 atoms, 112 k-points): 23 s on 16 vCPUs (AMD EPYC)."]}}